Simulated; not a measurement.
{"formula": "Ba2PdIrO6", "space_group": "I4/m", "property": "orbital make-up of the electronic states", "method": {"name": "r²SCAN, with Löwdin's projections of the states", "program": "our DFT code", "known_error": "In our tests on 61 crystals, our DFT code and VASP agreed within 0.05 eV on a centre and 1 point on a share nine times in ten, but another choice of orbitals often changes a share by 10 to 60% of itself, and typically moves a centre by 0.1 eV, or by 0.3 for an early metal's d and 0.7 for a metal's p."}, "notes": ["Our DFT code projects the states on free atoms' orbitals, made orthogonal by Löwdin's method, and our own script averages over energy, so counts and shares are approximate.", "A shell's centre is the mean energy of the middle 80% of its filled states, over all its element's atoms, and its marks are the means around their 10% and 90% points. Its count includes its share of the bonds, so a formally empty shell has one too.", "What a shell has below the lowest energy that is counted, as in the 2s bands of N, O and F, is left out, so its count can be short.", "Energies are from the valence-band top, and states are counted down to −12 eV, or −17 for Ba 5p. A shell may have gaps between its marks, so its centre is a mean and needn't be a level. Weight in a distant band can pull a mark far out, and the centre too.", "The shares of the highest filled and the lowest empty state are means over any states that are degenerate with them. Those within 0.3 eV can differ, since a flatter band nearby can outweigh that state.", "The rest of the states lies in shells that aren't named, such as most elements' outer s, or in no orbital, as between the atoms. Most metals' empty p shells aren't projected on, so their neighbours' counts and shares take in part of that weight.", "The empty d shell of Ba is projected on for the shares, and not for the counts.", "The d shell of Ba is wide enough to take in part of the neighbours' states, so its weight in the filled states can be too high.", "These states are calculated without spin–orbit coupling, which would split Ba 5p and Ir 5d.", "The remaining notes are on the crystal's structure and ground state.", "The magnetic orders were compared without spin–orbit coupling, which is strong on Ir, and can change which is lowest.", "r²SCAN can choose the wrong magnetic order, or give one to a crystal that really has none."], "caution": "The crystal's structure or ground state is in some doubt; see the notes after the results.", "values": {"filled_shells": {"Ba 5p": {"electrons_per_atom": 5.9, "centre_eV": -11.43, "lower_mark_eV": -11.9, "upper_mark_eV": -10.1}, "Pd 4d": {"electrons_per_atom": 8.5, "centre_eV": -2.38, "lower_mark_eV": -5.5, "upper_mark_eV": -0.6}, "Ir 5d": {"electrons_per_atom": 6.1, "centre_eV": -5.14, "lower_mark_eV": -7.2, "upper_mark_eV": -0.7}, "O 2p": {"electrons_per_atom": 5.0, "centre_eV": -3.28, "lower_mark_eV": -6.5, "upper_mark_eV": -0.8}}, "shares_within_0.3_eV_of_the_valence_band_top_percent": {"O 2p": 49, "Ir 5d": 24, "Pd 4d": 21, "Ba 5d": 3, "the rest": 3}, "shares_within_0.3_eV_of_the_conduction_band_bottom_percent": {"O 2p": 42, "Ir 5d": 39, "Pd 4d": 11, "Ba 5d": 2, "the rest": 6}, "shares_of_the_highest_filled_state_percent": {"O 2p": 56, "Ir 5d": 23, "Pd 4d": 17, "Ba 5d": 2, "the rest": 3}, "shares_of_the_lowest_empty_state_percent": {"O 2p": 40, "Ir 5d": 35, "Pd 4d": 14, "Ba 5d": 2, "the rest": 9}}, "structure": {"cell": {"a": 5.454, "c": 9.514}, "sites": [["Ba", "4d", 0, 0.5, 0.25], ["Pd", "2a", 0, 0, 0], ["Ir", "2b", 0, 0, 0.5], ["O", "4e", 0, 0, 0.2956], ["O", "8h", 0.1957, 0.3161, 0]], "relaxed_in": "r²SCAN", "starting_structure": "a calculated one from the Alexandria database"}, "ground_state": {"method": "r²SCAN", "program": "our DFT code", "energy_above_hull_meV_per_atom": 52, "magnetic_order": "antiferromagnetic"}, "notes_on_the_results": {"notes": ["The highest energy at which Ba 5p holds most of the states is −11.02 eV, and the next band begins 3.10 eV above that.", "The remaining notes are on the crystal's structure and ground state.", "Without a U, the gap in r²SCAN of a compound with moments on an open d shell can be several times too narrow."]}, "run_times": {"this_property": ["Our DFT code, r²SCAN single point with density of states, 2 runs (20 atoms, 100 k-points, 800-point k-mesh for the density of states, spin-polarised): 2.9 to 3.9 min each on 16 vCPUs (Intel Xeon).", "Of these, the runs added for the analysis of the shells (methods run: r²SCAN) used 46 vCPU-minutes.", "Of these, the runs added for the analysis of the band edges (methods run: r²SCAN) used 63 vCPU-minutes.", "A calculation may also rest on runs that weren't added for it."]}}